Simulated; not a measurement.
{"formula": "Ag3TeS3Cl", "space_group": "R3m", "property": "band gap", "method": {"name": "HSE06, without phonons or spin–orbit coupling, but for the values that name the coupling", "program": "dft", "known_error": "In our tests on 80 compounds of Cu or Ag, HSE06 missed the measured gap by 0.35 eV on average, and was usually too narrow."}, "notes": ["The change that spin–orbit coupling makes to the gap is from HSE06 made self-consistent with it.", "Coordinates of k are in the reciprocal axes of the conventional cell."], "structure": {"cell": {"a": 7.756, "c": 11.302}, "sites": [["Ag", "9b", 0.1345, 0.8655, 0], ["Te", "3a", 0, 0, 0.6722], ["S", "9b", 0.1534, 0.8466, 0.7774], ["Cl", "3a", 0, 0, 0.3364]], "relaxed_in": "r²SCAN+rVV10", "starting_structure": "a calculated one, made by putting other elements into a structure from the Materials Project or the Crystallography Open Database and relaxing it with the learned potential PET-OMat"}, "values": {"band_gap_eV": 2.25, "gap_type": "indirect", "valence_top_at": "zone-boundary point k = (0, 0, 1.5)", "conduction_bottom_at": "Γ", "least_direct_gap_eV": 2.45, "least_direct_gap_at": "Γ", "band_gap_with_spin_orbit_eV": 2.18, "least_direct_gap_with_spin_orbit_eV": 2.37}, "ground_state": {"method": "r²SCAN+rVV10", "program": "dft", "energy_above_hull_meV_per_atom": 2, "band_gap_eV": 1.55, "band_gap_with_spin_orbit_eV": 1.46, "magnetic_order": "none"}, "run_times": {"this_property": ["HSE06 single point with band energies, 2 runs (8 atoms): 8 s (3×3×3 k-mesh, bands at 1 k-point) and 30 s (50 k-points, bands at 4 k-points) on 16 vCPUs (Intel Xeon).", "HSE06+SOC single point with band energies (8 atoms, 3×3×3 k-mesh, bands at 1 k-point): 78 s on 16 vCPUs (Intel Xeon).", "Together these used 31 vCPU-minutes."]}}